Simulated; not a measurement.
{"formula": "Rb2AgLuI6", "space_group": "Fm-3m", "property": "relaxed structure and formation energy", "method": {"name": "r²SCAN+rVV10", "program": "our DFT code"}, "notes": ["A learned potential took the relaxation's first steps, and DFT finished it. No distortion of lower symmetry was looked for, except any that an order of spins or orbitals brings, so the crystal may be unstable against one.", "The values with spin–orbit coupling rest on a further run, with no atom moved. All the others leave it out. In our tests on six compounds, our DFT code and VASP differed by 0.01 eV per atom on average in the coupling's effect on the formation energy.", "The hull is built from a list of measured and predicted phases of these elements, in the same method. Most of those were relaxed by a learned potential and then loosely by DFT, which in a few left the potential's cell as it was.", "In our tests the cohesive energies of 22 transition metals missed by 0.4 eV per atom on average, and a compound carries its elements' errors in proportion.", "The formation energy is relative to bcc Rb, fcc Ag, hcp Lu (ferromagnetic in r²SCAN+rVV10, unlike the real metal; the moments lower that metal by about 25 meV per Lu atom) and solid I₂.", "Our list of phases has no other structure of this formula, so none was compared.", "r²SCAN+rVV10 puts Cu's and Ag's filled d levels too high, so such a compound's gap is typically 1 to 2 eV too narrow, and can close.", "With spin–orbit coupling a gap in r²SCAN+rVV10 is usually too narrow, so it needn't be nearer the real one than the gap without."], "structure": {"cell": {"a": 11.831}, "sites": [["Rb", "8c", 0.25, 0.25, 0.25], ["Ag", "4a", 0, 0, 0], ["Lu", "4b", 0.5, 0.5, 0.5], ["I", "24e", 0.2513, 0, 0]], "relaxed_in": "r²SCAN+rVV10", "before_relaxation": {"source": "a calculated one from the Open Quantum Materials Database", "space_group": "Fm-3m", "cell": {"a": 11.986}, "sites": [["Rb", "8c", 0.25, 0.25, 0.25], ["Ag", "4a", 0, 0, 0], ["Lu", "4b", 0.5, 0.5, 0.5], ["I", "24e", 0.2524, 0, 0]]}}, "values": {"formation_energy_eV_per_atom": -1.324, "energy_above_hull_meV_per_atom": 48, "cohesive_energy_eV_per_atom": 3.14, "band_gap_eV": 2.7, "gap_is_direct": false, "least_direct_gap_eV": 2.83, "density_g_per_cm3": 4.87, "volume_Å3_per_atom": 41.4, "magnetic_order": "none", "formation_energy_with_spin_orbit_eV_per_atom": -1.308, "band_gap_with_spin_orbit_eV": 2.46, "least_direct_gap_with_spin_orbit_eV": 2.62, "dimensions_of_bonding": 3, "is_polar": false, "nearest_neighbours_Å": {"Lu–I": 2.94, "Ag–I": 2.97, "Rb–I": 4.18}, "neighbours": {"Rb": "12 I at 4.18 Å [RbI₁₂ cuboctahedron]", "Ag": "6 I at 2.97 Å [AgI₆ octahedron]", "Lu": "6 I at 2.94 Å [LuI₆ octahedron]", "I": "1 Lu at 2.94 Å, 1 Ag at 2.97 Å and 4 Rb at 4.18 Å"}, "lowest_mixture_of_other_formulas": [{"formula": "Rb3LuI6", "space_group": "P4_2/m", "share_of_atoms": 0.667, "formation_energy_eV_per_atom": -1.67, "structure_is_by_analogy": true}, {"formula": "AgI", "space_group": "P6_3mc", "share_of_atoms": 0.2, "formation_energy_eV_per_atom": -0.269, "structure_is_from": "the Materials Project"}, {"formula": "LuI3", "space_group": "R-3", "share_of_atoms": 0.133, "formation_energy_eV_per_atom": -1.539, "structure_is_by_analogy": true}], "energy_above_that_mixture_meV_per_atom": 48}, "notes_on_the_results": {"notes": ["Through its 6 I, Ag shares corners with 6 Lu. Through its 6 I, Lu shares corners with 6 Ag. That count leaves out Rb.", "No moments survive from a start with parallel spins.", "The band gap is indirect, from L to Γ. The least direct gap lies at Γ."], "on_the_method": {"known_error": "On compounds with a large volume per atom in our tests, it missed measured formation enthalpies by 0.06 eV per atom and volumes by 1.7% on average. Its competing phases and elements may have used any of our builds. Put on one zero, their energies agreed within 0.13 meV per atom in nine of ten, but about one magnetic run in fifty ended in another state."}}, "run_times": {"relaxation_and_ground_state": ["The learned potential PET-MAD, first guess at the structure, which DFT may not use (10 atoms): 11 s on 4 vCPUs (AMD EPYC).", "Our DFT code, r²SCAN+rVV10 single point, 2 runs (10 atoms): 12 s (16 k-points) and 17 s (3×3×3 k-mesh, spin-polarised) on 4 vCPUs (Intel Xeon).", "Our DFT code, r²SCAN+rVV10 relaxation (10 atoms, 3×3×3 k-mesh, 5 steps): 24 s on 4 vCPUs (Intel Xeon).", "Our DFT code, r²SCAN+rVV10 relaxation (10 atoms, 5×5×5 k-mesh, 2 steps): 6 s on 16 vCPUs (Intel Xeon).", "Our DFT code, r²SCAN+rVV10 single point with band energies, 2 runs (10 atoms, 3×3×3 k-mesh): 21 s (bands at 12 k-points) and 25 s (bands at 22 k-points) on 4 vCPUs (Intel Xeon).", "Our DFT code, r²SCAN+rVV10+SOC single point with band energies, 2 runs (10 atoms, 16 k-points): 12 s (with a search for the band edges over many further k-points) and 13 s (bands at 6 k-points) on 16 vCPUs (Intel Xeon).", "Together these used 16 vCPU-minutes."]}}